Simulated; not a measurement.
{"material": "P4/mmm CoPt(100) on Fm-3m NiSi₂(110)", "family": "joints between two conductors", "design": {"substrate": "NiSi2", "film": "CoPt", "fit": 1}, "method": "One abrupt interface between two stoichiometric slabs in vacuum, at 0 K, with the film strained to the substrate. Indices are on the axes of each space group's standard setting. Each crystal was relaxed beforehand in r²SCAN+rVV10 in VASP. The learned potential PET-MAD ranked its faces and endings, and with D3 chose the arrangement, and but for magnetic metals and some other magnets set the film's thinning and inner displacements and each slab's far face, which DFT holds as they are. r²SCAN+rVV10 in our DFT code (PAW, 480 eV, dipole correction) relaxed up to 6 Å on each side of the interface, and the same atoms of each slab alone, for up to three pairs of endings. The values are those of the pair with the highest work of separation less the cost of its two cuts, which is the potential's less what the bare slabs gain in DFT.", "check_against_measurements": {"summary": "The works were compared with published values for 30 pairs. The 6 pairs of solid elements, whose values rest on estimated surface energies, were 0.27 J/m² off (root mean square), but the 24 of a metal on a carbide, nitride or boride, mostly measured as liquid drops and then raised by 28% (the median by which the solid metals' calculated surface energies exceed their liquids' measured surface tensions), were 1.3 J/m² too high on average, and their differences hardly beat predicting none (1.15 against 1.26 J/m²). The work functions of 41 faces, nearly all of elements, were 0.31 eV off, and 0.11 eV too low on average. Works between other compounds, and the distance, are unchecked. About a fifth of the library was added after this comparison: most of its magnets, ordered alloys and semimetals, every crystal of over 24 atoms, and those with Pr, Nd or a noble gas.", "properties": {"work of separation": {"bar": "missed, with an error in a change of 1.18 J/m², against a bar of 0.45 and 1.44 for predicting no change", "least_change_taken_as_resolved": "1.45 J/m²"}, "contact potential": {"bar": "missed, with an error in a change of 0.41 eV, against a bar of 0.30 and 0.82 for predicting no change", "least_change_taken_as_resolved": "0.45 eV"}}}, "warnings": ["Nothing tests how far the two crystals would react in time, or whether this interface could be grown. Other faces, endings or oxygen contents can give very different values."], "substrate": {"formula": "NiSi2", "space_group": "Fm-3m", "lattice_lengths_A": [5.375, 5.375, 5.375], "face": "(110)", "cells_in_the_ending": 1, "outer_planes_before_relaxing": "NiSi₂, NiSi₂ at 1.9 Å", "on_the_relaxed_bare_face": "each element's outermost atom lies at a depth of 0.0 Å for Si and 0.1 Å for Ni", "bare_work_function_eV": 4.7}, "film": {"formula": "CoPt", "space_group": "P4/mmm", "lattice_lengths_A": [2.672, 2.672, 3.711], "face": "(100)", "cells_in_the_ending": 1, "outer_planes_before_relaxing": "Pt, Co at 1.3 Å, Pt at 2.7 Å", "on_the_relaxed_bare_face": "each element's outermost atom lies at a depth of 0.0 Å for Pt and 1.3 Å for Co", "note": "The lattice lengths are the unstrained crystal's, and the bare levels the strained film's.", "bare_work_function_eV": 4.73}, "fit": "2 cells of CoPt(100) on 1 of NiSi₂(110), with [001] along [1-10], in 20.4 Å² and 41 atoms; the film is strained by +2.4% and +0.6% in the plane and −1.6% along its normal", "values": {"work_of_separation_J_per_m2": 4.08, "shortest_distance_across_A": 2.49, "contact_potential_eV": 0.03}, "standard_errors": {"work_of_separation_J_per_m2": 0.43, "contact_potential_eV": 0.09, "shortest_distance_across_A": 0.12}, "definitions": {"work_of_separation_J_per_m2": "The energy to part the interface into two relaxed slabs, with the film still strained.", "shortest_distance_across_A": "The shortest distance between an atom of the substrate and one of the film.", "contact_potential_eV": "The film's work function less the substrate's, on the bare faces that join.", "standard_errors": "Rough allowances for tied endings, a field in a slab, charge in r²SCAN's bands or a semimetal's gap on the k-mesh. They aren't statistical, and leave out the method's own error."}, "search": ["the learned potential PET-MAD, with D3's dispersion, relaxed 32 placings of 2 pairs of endings, and has a work of separation of 4.67 J/m² for this one", "NiSi₂ ends, before relaxing and in one cell of its face, in NiSi₂, NiSi₂ at 1.9 Å", "CoPt ends, before relaxing and in one cell of its face, in Pt, Co at 1.3 Å, Pt at 2.7 Å", "CoPt's (100) is (110) on the fcc-like axes that are often used for it", "the potential has no spin, and was given Ni in place of Co", "in the search, ferromagnetic CoPt kept its bulk's structure throughout"], "other_endings": ["in the same DFT with CoPt ending in Co, Pt at 1.3 Å, Co at 2.7 Å, which ranks 0.53 J/m² behind: contact potential −0.16 eV and work of separation 3.22 J/m², with a bare work function of 4.54 eV for CoPt and Co–Si nearest across (its joined cell's furthest atom, of Co, moved 0.18 Å)", "another pair of endings ties with the first, in this ranking or in the potential's alone, so its values could have come first"], "bonding": "shortest distance across 2.49 Å (Pt–Si, the film's atom first); contacts within 1.17 times their covalent radii and 0.7 Å of both atoms' shortest: Pt–Si 19.6 per nm² at 2.49 Å, Pt–Ni 9.8 per nm² at 2.49 Å", "structure": {"cell_A": [[3.8, 0.0, 0.0], [0.0, 5.375, 0.0], [0.0, 0.0, 38.4]], "symbols": "Ni Si Si Ni Si Si Ni Si Si Ni Si Si Ni Si Si Ni Si Si Ni Si Si Co Pt Co Pt Co Pt Co Pt Co Pt Co Pt Co Pt Co Pt Co Pt Co Pt", "substrate_atoms": 21, "positions_from_the_learned_potential_A": [[0.0, 0.0, 6.8], [1.9, 1.43, 6.69], [1.9, 3.95, 6.69], [1.9, 2.69, 8.74], [0.0, 4.03, 8.59], [0.0, 1.35, 8.59], [3.8, 0.0, 10.53], [1.9, 1.33, 10.54], [1.9, 4.05, 10.54], [1.9, 2.69, 12.42], [0.0, 4.03, 12.42], [0.0, 1.34, 12.42], [0.0, 5.37, 14.25], [1.9, 1.35, 14.34], [1.9, 4.03, 14.34], [1.9, 2.69, 16.25], [3.8, 4.0, 16.15], [0.0, 1.37, 16.15], [3.8, 5.37, 17.81], [1.9, 1.4, 18.35], [1.9, 3.97, 18.35], [1.9, 0.0, 31.71], [3.8, 1.34, 30.4], [1.9, 0.0, 29.08], [3.8, 1.34, 27.77], [1.9, 0.0, 26.46], [3.8, 1.34, 25.14], [1.9, 0.0, 23.83], [3.8, 1.34, 22.51], [1.9, 0.0, 21.2], [3.8, 1.34, 19.89], [1.9, 2.69, 31.71], [3.8, 4.03, 30.4], [1.9, 2.69, 29.08], [3.8, 4.03, 27.77], [1.9, 2.69, 26.46], [3.8, 4.03, 25.14], [1.9, 2.69, 23.83], [3.8, 4.03, 22.51], [1.9, 2.69, 21.2], [3.8, 4.03, 19.89]], "relaxed_positions_A": [[0.0, 0.0, 6.8], [1.9, 1.43, 6.69], [1.9, 3.95, 6.69], [1.9, 2.69, 8.74], [0.0, 4.03, 8.59], [0.0, 1.35, 8.59], [3.8, 0.0, 10.53], [1.9, 1.33, 10.54], [1.9, 4.05, 10.54], [1.9, 2.69, 12.42], [0.0, 4.03, 12.42], [0.0, 1.34, 12.42], [-0.0, 5.37, 14.24], [1.9, 1.34, 14.34], [1.9, 4.03, 14.34], [1.9, 2.69, 16.23], [3.8, 4.01, 16.14], [-0.0, 1.37, 16.14], [3.8, 5.37, 17.82], [1.9, 1.38, 18.3], [1.9, 4.0, 18.3], [1.9, 0.0, 31.78], [3.8, 1.35, 30.46], [1.9, 0.0, 29.15], [3.8, 1.35, 27.84], [1.9, 0.0, 26.52], [3.8, 1.35, 25.21], [1.9, 0.0, 23.9], [3.8, 1.34, 22.56], [1.9, 0.0, 21.31], [3.8, 1.36, 19.91], [1.9, 2.69, 31.78], [3.8, 4.04, 30.46], [1.9, 2.69, 29.15], [3.8, 4.04, 27.84], [1.9, 2.69, 26.52], [3.8, 4.04, 25.21], [1.9, 2.69, 23.88], [3.8, 4.03, 22.56], [1.9, 2.69, 21.3], [3.8, 4.01, 19.91]], "largest_force_eV_per_A": 0.042}, "run_times": ["structure search with the learned potential PET-MAD and D3 (41 atoms): 133 s on 16 vCPUs (AMD EPYC).", "r²SCAN+rVV10 relaxation of a slab in our DFT code, 3 runs (21 to 41 atoms): 29 to 350 s each on 16 vCPUs (AMD EPYC, Intel Xeon).", "r²SCAN+rVV10 single point of a slab in our DFT code, 5 runs (20 to 41 atoms): 14 to 290 s each on 16 vCPUs (AMD EPYC).", "r²SCAN+rVV10 relaxation of a slab in our DFT code, 2 runs (20 atoms): 154 to 224 s each on 16 vCPUs (AMD EPYC, Intel Xeon)."]}